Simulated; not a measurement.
{"series": "Guests in place of Rh at the Σ3 (111)[1-10] symmetric tilt boundary of RhAl (CsCl type)", "what_changes": "the guest", "about": "These values are gathered from the members' own records, and the series may have further members that aren't given here. A pair of members is compared in the methods that have both. The methods disagree on it if two put it in opposite orders, each by more than any stated margin, and it's otherwise too close to tell if one is within that margin. Signs are counted likewise. A percentage is null where the mean size is within the margin. Agreement between methods doesn't show that they're right.", "quantities": [{"quantity": "segregation energy, in eV: the guest's lowest form at the boundary less its lowest in the bulk, so negative where it's bound", "methods_and_checks": [{"for": ["Mg in place of Rh", "Al in place of Rh", "Si in place of Rh", "P in place of Rh", "Ti in place of Rh", "Ni in place of Rh", "Cu in place of Rh", "Zn in place of Rh", "Ge in place of Rh", "Zr in place of Rh", "Nb in place of Rh", "Mo in place of Rh", "Ru in place of Rh", "Ag in place of Rh", "Sn in place of Rh", "Ta in place of Rh", "W in place of Rh"], "about": "r²SCAN relaxations, from a learned potential's search, with the other methods as single points on those structures, scaled to their own lattices. They're at 0 K, with one guest in a small periodic cell. A guest is kept to its named sort of site, in the bulk too, though it may prefer another. In our tests on 6 cases in conducting compounds, twice the area moved the lowest segregation energy by 0.03 eV on average (3% of the mean size, and at most 0.05 eV), and the change in the work of separation by 0.02 eV on average (2% of the mean size, and at most 0.03 eV). Harder searches on other potentials found a form over 0.05 eV lower, in the bulk or at the boundary, in 1 of 20 random cases, and on the faces in 1 of 20. The wider cells were of NiAl, RuAl and TiN, the searches were in those, ZrN and TaN, and neither had a silicide or an antisite. Too few measurements could be compared to pass or fail our segregation energies in conducting compounds. Against the only one, a loosely measured free energy in NiAl, r²SCAN bound the guest too strongly, by 438% of the measured size."}, {"for": ["S in place of Rh", "Cl in place of Rh"], "about": "r²SCAN relaxations, from a learned potential's search, with the other methods as single points on those structures, scaled to their own lattices. They're at 0 K, with one guest in a small periodic cell. A guest is kept to its named sort of site, in the bulk too, though it may prefer another. In our tests on 6 cases in conducting compounds, twice the area moved the lowest segregation energy by 0.03 eV on average (3% of the mean size, and at most 0.05 eV), and the change in the work of separation by 0.02 eV on average (2% of the mean size, and at most 0.03 eV). Harder searches on other potentials found a form over 0.05 eV lower, in the bulk or at the boundary, in 1 of 20 random cases, and on the faces in 1 of 20. The wider cells were of NiAl, RuAl and TiN, the searches were in those, ZrN and TaN, and neither had a silicide or an antisite. The perfect crystal's energy, from which a segregation energy counts, is corrected to a cell of 432 sites, by r²SCAN's change there, in every method. Too few measurements could be compared to pass or fail our segregation energies in conducting compounds. Against the only one, a loosely measured free energy in NiAl, r²SCAN bound the guest too strongly, by 438% of the measured size."}, {"for": ["Cr in place of Rh", "Mn in place of Rh", "Co in place of Rh"], "about": "r²SCAN relaxations, from a learned potential's search, with the other methods as single points on those structures, scaled to their own lattices. They're at 0 K, with one guest in a small periodic cell. A guest is kept to its named sort of site, in the bulk too, though it may prefer another. In our tests on 6 cases in conducting compounds, twice the area moved the lowest segregation energy by 0.03 eV on average (3% of the mean size, and at most 0.05 eV), and the change in the work of separation by 0.02 eV on average (2% of the mean size, and at most 0.03 eV). Harder searches on other potentials found a form over 0.05 eV lower, in the bulk or at the boundary, in 1 of 20 random cases, and on the faces in 1 of 20. The wider cells were of NiAl, RuAl and TiN, the searches were in those, ZrN and TaN, and neither had a silicide or an antisite. Too few measurements could be compared to pass or fail our segregation energies in conducting compounds. Against the only one, a loosely measured free energy in NiAl, r²SCAN bound the guest too strongly, by 438% of the measured size."}], "members": [{"member": "Mg in place of Rh", "r²SCAN": -1.44, "PBEsol": -1.46, "RPBE": -1.33}, {"member": "Al in place of Rh", "r²SCAN": -1.8, "PBEsol": -1.84, "RPBE": -1.7}, {"member": "Si in place of Rh", "r²SCAN": -2.27, "PBEsol": -2.19, "RPBE": -2.01}, {"member": "P in place of Rh", "r²SCAN": -2.2, "PBEsol": -2.1, "RPBE": -1.89}, {"member": "S in place of Rh", "r²SCAN": -1.71, "PBEsol": -1.6, "RPBE": -1.39}, {"member": "Cl in place of Rh", "r²SCAN": -1.97, "PBEsol": -1.78, "RPBE": -1.74}, {"member": "Ti in place of Rh", "r²SCAN": -1.19, "PBEsol": -1.17, "RPBE": -1.1}, {"member": "Cr in place of Rh", "r²SCAN": -0.46, "PBEsol": -0.28, "RPBE": -0.35}, {"member": "Mn in place of Rh", "r²SCAN": -0.4, "PBEsol": 0.38, "RPBE": 0.03}, {"member": "Co in place of Rh", "r²SCAN": 0.09, "PBEsol": 0.1, "RPBE": 0.09}, {"member": "Ni in place of Rh", "r²SCAN": -0.2, "PBEsol": -0.18, "RPBE": -0.18}, {"member": "Cu in place of Rh", "r²SCAN": -0.55, "PBEsol": -0.59, "RPBE": -0.5}, {"member": "Zn in place of Rh", "r²SCAN": -1.32, "PBEsol": -1.33, "RPBE": -1.22}, {"member": "Ge in place of Rh", "r²SCAN": -2.0, "PBEsol": -1.94, "RPBE": -1.75}, {"member": "Zr in place of Rh", "r²SCAN": -2.45, "PBEsol": -2.29, "RPBE": -2.14}, {"member": "Nb in place of Rh", "r²SCAN": -1.62, "PBEsol": -1.62, "RPBE": -1.48}, {"member": "Mo in place of Rh", "r²SCAN": -0.62, "PBEsol": -0.59, "RPBE": -0.51}, {"member": "Ru in place of Rh", "r²SCAN": 0.28, "PBEsol": 0.25, "RPBE": 0.27}, {"member": "Ag in place of Rh", "r²SCAN": -1.29, "PBEsol": -1.21, "RPBE": -1.22}, {"member": "Sn in place of Rh", "r²SCAN": -2.46, "PBEsol": -2.45, "RPBE": -2.25}, {"member": "Ta in place of Rh", "r²SCAN": -1.73, "PBEsol": -1.74, "RPBE": -1.61}, {"member": "W in place of Rh", "r²SCAN": -0.85, "PBEsol": -0.84, "RPBE": -0.73}], "agreement": {"margin": 0.05, "PBEsol against r²SCAN": {"on_each_member's_sign": {"agree": 21, "disagree": 1}, "on_each_pair's_order": {"agree": 219, "disagree": 4, "too_close_to_tell": 8}, "mean_difference": 0.0768, "mean_absolute_difference_as_percent_of_the_mean_size": 6.9, "mean_absolute_difference_in_changes_between_members_as_percent_of_their_mean_size": 14.3}, "RPBE against r²SCAN": {"on_each_member's_sign": {"agree": 21, "disagree": 0, "too_close_to_tell": 1}, "on_each_pair's_order": {"agree": 222, "disagree": 2, "too_close_to_tell": 7}, "mean_difference": 0.157, "mean_absolute_difference_as_percent_of_the_mean_size": 12.0, "mean_absolute_difference_in_changes_between_members_as_percent_of_their_mean_size": 13.6}}}, {"quantity": "change in the ideal work of separation, in eV for each guest, when the boundary is parted into two free faces, with the guest in its lowest form on or just under either face", "methods_and_checks": [{"for": ["Mg in place of Rh", "Al in place of Rh", "Si in place of Rh", "P in place of Rh", "S in place of Rh", "Cl in place of Rh", "Ti in place of Rh", "Ni in place of Rh", "Cu in place of Rh", "Zn in place of Rh", "Ge in place of Rh", "Zr in place of Rh", "Nb in place of Rh", "Mo in place of Rh", "Ag in place of Rh", "Sn in place of Rh", "Ta in place of Rh", "W in place of Rh"], "about": "r²SCAN relaxations, from a learned potential's search, with the other methods as single points on those structures, scaled to their own lattices. They're at 0 K, with one guest in a small periodic cell. A guest is kept to its named sort of site, in the bulk too, though it may prefer another. In our tests on 6 cases in conducting compounds, twice the area moved the lowest segregation energy by 0.03 eV on average (3% of the mean size, and at most 0.05 eV), and the change in the work of separation by 0.02 eV on average (2% of the mean size, and at most 0.03 eV). Harder searches on other potentials found a form over 0.05 eV lower, in the bulk or at the boundary, in 1 of 20 random cases, and on the faces in 1 of 20. The wider cells were of NiAl, RuAl and TiN, the searches were in those, ZrN and TaN, and neither had a silicide or an antisite. Too few measurements could be compared to pass or fail our changes to cohesion in conducting compounds. r²SCAN had the right sign for 0 of 2 guests that mechanical tests find to strengthen NiAl's boundaries, or for 2 of 2 with the guest left where the cut finds it. No other compound was checked."}, {"for": ["Cr in place of Rh", "Mn in place of Rh", "Co in place of Rh"], "about": "r²SCAN relaxations, from a learned potential's search, with the other methods as single points on those structures, scaled to their own lattices. They're at 0 K, with one guest in a small periodic cell. A guest is kept to its named sort of site, in the bulk too, though it may prefer another. In our tests on 6 cases in conducting compounds, twice the area moved the lowest segregation energy by 0.03 eV on average (3% of the mean size, and at most 0.05 eV), and the change in the work of separation by 0.02 eV on average (2% of the mean size, and at most 0.03 eV). Harder searches on other potentials found a form over 0.05 eV lower, in the bulk or at the boundary, in 1 of 20 random cases, and on the faces in 1 of 20. The wider cells were of NiAl, RuAl and TiN, the searches were in those, ZrN and TaN, and neither had a silicide or an antisite. Too few measurements could be compared to pass or fail our changes to cohesion in conducting compounds. r²SCAN had the right sign for 0 of 2 guests that mechanical tests find to strengthen NiAl's boundaries, or for 2 of 2 with the guest left where the cut finds it. No other compound was checked."}], "members": [{"member": "Mg in place of Rh", "note": "So its faces are metastable, and the value of a guest that disturbs them is unsure by up to about 0.3 eV. ", "r²SCAN": -2.07, "PBEsol": -2.21, "RPBE": -1.78}, {"member": "Al in place of Rh", "note": "So its faces are metastable, and the value of a guest that disturbs them is unsure by up to about 0.3 eV. ", "r²SCAN": -1.78, "PBEsol": -1.84, "RPBE": -1.46}, {"member": "Si in place of Rh", "note": "So its faces are metastable, and the value of a guest that disturbs them is unsure by up to about 0.3 eV. ", "r²SCAN": -2.16, "PBEsol": -2.11, "RPBE": -1.79}, {"member": "P in place of Rh", "note": "So its faces are metastable, and the value of a guest that disturbs them is unsure by up to about 0.3 eV. ", "r²SCAN": -2.78, "PBEsol": -2.62, "RPBE": -2.38}, {"member": "S in place of Rh", "note": "A form on the faces that relaxed about 0.7 eV lower isn't counted, since in it the guest and another defect lie apart. So its faces are metastable, and the value of a guest that disturbs them is unsure by up to about 0.3 eV. ", "r²SCAN": -3.11, "PBEsol": -2.61, "RPBE": -2.82}, {"member": "Cl in place of Rh", "note": "A form on the faces that relaxed about 0.5 eV lower isn't counted, since in it the guest and another defect lie apart. So its faces are metastable, and the value of a guest that disturbs them is unsure by up to about 0.3 eV. ", "r²SCAN": -4.18, "PBEsol": -3.58, "RPBE": -3.79}, {"member": "Ti in place of Rh", "note": "Relaxed again without the guest, the host of the form that the cut leaves ends in another form, 0.24 eV below the clean parted cell in r²SCAN. The guest's energies there count from that host. If it takes that form only once the guest has gone, they're too high by as much. So its faces are metastable, and the value of a guest that disturbs them is unsure by up to about 0.3 eV. ", "r²SCAN": -1.29, "PBEsol": -1.56, "RPBE": -1.1}, {"member": "Cr in place of Rh", "note": "Relaxed again without the guest, the host of the lowest form on the faces ends in another form, 0.24 eV below the clean parted cell in r²SCAN. The guest's energies there count from that host. If it takes that form only once the guest has gone, they're too high by as much. So its faces are metastable, and the value of a guest that disturbs them is unsure by up to about 0.3 eV. ", "r²SCAN": -1.03, "PBEsol": -0.77, "RPBE": -0.64}, {"member": "Mn in place of Rh", "note": "Relaxed again without the guest, the host of the lowest form on the faces ends in another form, 0.24 eV below the clean parted cell in r²SCAN. The guest's energies there count from that host. If it takes that form only once the guest has gone, they're too high by as much. So its faces are metastable, and the value of a guest that disturbs them is unsure by up to about 0.3 eV. ", "r²SCAN": -1.42, "PBEsol": -1.03, "RPBE": -0.89}, {"member": "Co in place of Rh", "note": "So its faces are metastable, and the value of a guest that disturbs them is unsure by up to about 0.3 eV. ", "r²SCAN": -0.37, "PBEsol": -0.02, "RPBE": -0.02}, {"member": "Ni in place of Rh", "note": "So its faces are metastable, and the value of a guest that disturbs them is unsure by up to about 0.3 eV. ", "r²SCAN": -0.54, "PBEsol": -0.62, "RPBE": -0.51}, {"member": "Cu in place of Rh", "note": "So its faces are metastable, and the value of a guest that disturbs them is unsure by up to about 0.3 eV. ", "r²SCAN": -1.15, "PBEsol": -1.16, "RPBE": -1.07}, {"member": "Zn in place of Rh", "note": "So its faces are metastable, and the value of a guest that disturbs them is unsure by up to about 0.3 eV. ", "r²SCAN": -1.7, "PBEsol": -1.76, "RPBE": -1.61}, {"member": "Ge in place of Rh", "note": "So its faces are metastable, and the value of a guest that disturbs them is unsure by up to about 0.3 eV. ", "r²SCAN": -2.59, "PBEsol": -2.51, "RPBE": -2.26}, {"member": "Zr in place of Rh", "note": "So its faces are metastable, and the value of a guest that disturbs them is unsure by up to about 0.3 eV. ", "r²SCAN": -1.44, "PBEsol": -1.53, "RPBE": -1.08}, {"member": "Nb in place of Rh", "note": "Relaxed again without the guest, the host of the form that the cut leaves ends in another form, 0.24 eV below the clean parted cell in r²SCAN. The guest's energies there count from that host. If it takes that form only once the guest has gone, they're too high by as much. So its faces are metastable, and the value of a guest that disturbs them is unsure by up to about 0.3 eV. ", "r²SCAN": -0.16, "PBEsol": -0.2, "RPBE": -0.12}, {"member": "Mo in place of Rh", "note": "Relaxed again without the guest, the host of the lowest form on the faces ends in another form, 0.24 eV below the clean parted cell in r²SCAN. The guest's energies there count from that host. If it takes that form only once the guest has gone, they're too high by as much. So its faces are metastable, and the value of a guest that disturbs them is unsure by up to about 0.3 eV. ", "r²SCAN": 0.68, "PBEsol": 1.2, "RPBE": 1.07}, {"member": "Ag in place of Rh", "note": "Relaxed again without the guest, the host of the lowest form on the faces ends in another form, 0.24 eV below the clean parted cell in r²SCAN. The guest's energies there count from that host. If it takes that form only once the guest has gone, they're too high by as much. So its faces are metastable, and the value of a guest that disturbs them is unsure by up to about 0.3 eV. ", "r²SCAN": -1.7, "PBEsol": -1.66, "RPBE": -1.46}, {"member": "Sn in place of Rh", "note": "So its faces are metastable, and the value of a guest that disturbs them is unsure by up to about 0.3 eV. ", "r²SCAN": -3.41, "PBEsol": -3.27, "RPBE": -3.02}, {"member": "Ta in place of Rh", "note": "Relaxed again without the guest, the host of the form that the cut leaves ends in another form, 0.24 eV below the clean parted cell in r²SCAN. The guest's energies there count from that host. If it takes that form only once the guest has gone, they're too high by as much. So its faces are metastable, and the value of a guest that disturbs them is unsure by up to about 0.3 eV. ", "r²SCAN": -0.66, "PBEsol": -0.67, "RPBE": -0.59}, {"member": "W in place of Rh", "note": "Relaxed again without the guest, the host of the form that the cut leaves ends in another form, 0.24 eV below the clean parted cell in r²SCAN. The guest's energies there count from that host. If it takes that form only once the guest has gone, they're too high by as much. So its faces are metastable, and the value of a guest that disturbs them is unsure by up to about 0.3 eV. ", "r²SCAN": 0.26, "PBEsol": 0.19, "RPBE": 0.21}], "agreement": {"margin": 0.05, "PBEsol against r²SCAN": {"on_each_member's_sign": {"agree": 20, "disagree": 0, "too_close_to_tell": 1}, "on_each_pair's_order": {"agree": 201, "disagree": 4, "too_close_to_tell": 5}, "mean_difference": 0.108, "mean_absolute_difference_as_percent_of_the_mean_size": 11.4, "mean_absolute_difference_in_changes_between_members_as_percent_of_their_mean_size": 19.1}, "RPBE against r²SCAN": {"on_each_member's_sign": {"agree": 20, "disagree": 0, "too_close_to_tell": 1}, "on_each_pair's_order": {"agree": 198, "disagree": 4, "too_close_to_tell": 8}, "mean_difference": 0.261, "mean_absolute_difference_as_percent_of_the_mean_size": 16.2, "mean_absolute_difference_in_changes_between_members_as_percent_of_their_mean_size": 12.6}}}]}